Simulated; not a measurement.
{"formula": "Cs2RbYF6", "space_group": "Fm-3m", "property": "electric field gradients and quadrupole couplings", "method": {"name": "r²SCAN", "program": "dft", "known_error": "In our tests on 74 crystals, 83 quadrupole couplings of various elements lay typically 10% from the measured ones, and within 25% four times in five, though small ones can be far off."}, "notes": ["The gradients are for atoms at rest. Vzz is the tensor's principal value of largest size.", "The remaining notes are on the crystal's structure and ground state.", "A real form can lie above another if it is made at high pressure or temperature. DFT can also misrank two forms, as r²SCAN puts rutile above anatase, and hcp Co above bcc.", "The gap of a halide in r²SCAN is typically 25 to 35% too narrow, by our tests."], "caution": "The crystal's structure or ground state is in some doubt; see the notes after the results.", "structure": {"cell": {"a": 9.652}, "sites": [["Cs", "8c", 0.25, 0.25, 0.25], ["Rb", "4a", 0, 0, 0], ["Y", "4b", 0.5, 0.5, 0.5], ["F", "24e", 0.2758, 0, 0]], "relaxed_in": "r²SCAN", "starting_structure": "a measured one from the Crystallography Open Database"}, "values": {"sites": {"Cs": {"Vzz_1e21_V_per_m2": 0.0}, "Rb": {"Vzz_1e21_V_per_m2": 0.0}, "Y": {"Vzz_1e21_V_per_m2": 0.0}, "F": {"Vzz_1e21_V_per_m2": -0.49, "asymmetry": 0.0, "Vzz_axis": "along ⟨100⟩ (towards a neighbouring Y)"}}}, "ground_state": {"method": "r²SCAN", "program": "dft", "energy_above_hull_meV_per_atom": 11, "magnetic_order": "none"}, "notes_on_the_results": {"notes": ["Among the atoms of F, Vzz lies along 3 different directions.", "By Löwdin's projections, F's p orbital along the axis of Vzz holds 1.89 electrons, and the two across it 1.89 each on average. These counts move charge from anions to cations, so they compare only between sites with like neighbours, and to about 0.03 electron. In our tests an imbalance of under 0.2 electron followed the gradient poorly.", "The remaining notes are on the crystal's structure and ground state.", "The crystal lies 11 meV per atom above another structure of this formula, one from Alexandria in space group P-1."]}, "run_times": {"this_property": ["r²SCAN single point with electric field gradients (10 atoms, 6×6×6 k-mesh): 7 s on 4 vCPUs (Intel Xeon).", "r²SCAN single point (10 atoms, 6×6×6 k-mesh): 5 s on 4 vCPUs (AMD EPYC).", "Together these used 48 vCPU-seconds."]}}